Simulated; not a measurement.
{"material": "amorphous Zn₆₄Al₃₁In₅ oxide", "nominal_atomic_percent": {"Al": 14.22, "In": 2.29, "O": 54.13, "Zn": 29.36}, "how_its_cells_were_made": "The learned potential PET-MAD-S 1.6 cooled 6 melts of about 97 atoms (starting temperature 2900 to 3500 K) at 64 to 77 K/ps, with its pressure corrected to DFT's, to 45% of their starting temperature, and then to 300 K in a few ps. VASP, in r²SCAN+rVV10 without spin, then relaxed each glass's atoms and volume at 0 K. Springs kept the hot anions from pairing. So fast a quench leaves more disorder than a real glass has, and the composition may really crystallise or unmix.", "cell": "Number 6 of 6. One cell's values scatter about the glass's.", "atoms_in_the_cell": {"Al": 14, "In": 2, "O": 53, "Zn": 29}, "structure": {"method": "A learned potential's quench, last relaxed in r²SCAN+rVV10 by our DFT code.", "cubic_cell_side_angstrom": 10.644, "positions_angstrom": {"Al": [[4.1, 3.6, 9.78], [8.87, 4.87, 0.85], [5.44, 2.01, 2.85], [8.69, 6.47, 4.67], [8.7, 9.68, 5.58], [0.35, 8.57, 8.14], [0.05, 0.53, 0.56], [6.02, 7.43, 8.32], [10.64, 0.72, 7.29], [3.36, 7.23, 2.71], [3.1, 0.67, 6.48], [2.58, 1.43, 3.54], [3.11, 4.09, 2.06], [7.39, 7.4, 1.5]], "In": [[4.2, 8.29, 5.29], [6.2, 5.35, 2.96]], "O": [[9.91, 1.32, 1.95], [9.39, 9.94, 0.37], [3.99, 1.02, 2.55], [0.46, 1.84, 10.11], [10.33, 6.61, 3.97], [6.71, 1.5, 1.74], [2.57, 5.61, 2.84], [3.72, 1.91, 10.07], [8.47, 10.13, 3.83], [8.73, 6.62, 0.76], [3.38, 4.57, 0.4], [9.82, 2.26, 7.5], [7.5, 3.35, 7.06], [6.03, 6.36, 1.15], [7.67, 4.09, 1.9], [2.92, 9.63, 6.28], [4.68, 1.17, 7.16], [2.52, 8.34, 3.76], [3.09, 1.84, 5.17], [6.31, 2.2, 4.41], [7.62, 7.14, 3.25], [9.94, 7.44, 8.91], [5.41, 9.76, 4.47], [8.37, 7.95, 5.72], [10.5, 4.59, 1.42], [4.72, 6.76, 3.8], [9.71, 2.78, 4.32], [0.43, 8.2, 6.45], [10.24, 10.63, 5.74], [9.63, 5.54, 6.19], [1.72, 1.07, 7.49], [6.89, 9.09, 1.58], [8.52, 4.0, 9.99], [4.54, 6.57, 8.94], [4.26, 9.99, 9.89], [1.63, 10.4, 0.85], [1.33, 0.19, 3.73], [0.79, 7.82, 1.36], [5.81, 3.65, 9.72], [10.08, 10.11, 8.37], [1.91, 8.52, 8.91], [3.14, 3.8, 8.28], [7.6, 10.64, 6.57], [7.2, 1.03, 9.41], [6.83, 8.51, 9.46], [4.62, 4.59, 5.96], [7.08, 6.19, 7.78], [2.0, 2.86, 2.66], [3.72, 7.85, 1.11], [4.75, 3.71, 2.71], [7.56, 4.95, 4.54], [2.62, 6.42, 6.04], [5.11, 8.36, 7.15]], "Zn": [[3.45, 5.36, 4.66], [9.81, 2.9, 9.31], [3.6, 8.91, 8.22], [1.31, 9.31, 2.51], [7.02, 2.63, 0.22], [0.05, 3.06, 2.52], [6.86, 8.91, 3.66], [5.28, 0.84, 9.05], [10.03, 0.85, 3.95], [2.18, 8.51, 0.11], [7.1, 4.52, 8.61], [6.04, 0.55, 5.58], [8.11, 0.08, 1.85], [1.27, 9.37, 5.22], [9.32, 3.66, 6.1], [9.93, 7.99, 0.11], [8.85, 6.85, 7.45], [3.95, 2.99, 6.65], [7.8, 1.57, 7.62], [8.0, 3.05, 3.51], [0.48, 6.16, 2.34], [2.05, 2.07, 9.08], [6.37, 3.93, 5.68], [8.23, 9.89, 9.33], [0.7, 6.46, 5.65], [4.43, 6.24, 0.15], [3.54, 5.68, 7.56], [5.54, 9.04, 0.24], [3.44, 0.5, 0.73]]}}, "density": {"method": "The volume that VASP's r²SCAN+rVV10 gave after the learned potential's quench.", "known_error": "It was 4% from the measured density (root mean square) in 45 oxide glasses and dense films.", "g_per_cm3": 4.62}, "thermal_conductivity": {"method": "Calculated by the harmonic theory of Allen and Feldman, in r²SCAN+rVV10 without spin, by our plane-wave PAW DFT code. That relaxed the cell's atoms again at its volume, to 0.003 eV/Å, and found its force constants by perturbation theory, at 500 eV and Γ. They were interpolated to 4×4×4 wavevectors, with the long-ranged forces of the Born charges. A mode's diffusivity sums its couplings to the others by the heat flux, and we gave that sum's delta function a Gaussian's standard deviation of 1.1 meV, which is four spacings of the lower half of the modes. The modes have Bose–Einstein statistics, and the structure is frozen at every temperature. Anharmonicity, the long free paths of sound waves, any electrons' heat and a film's interfaces are left out.", "known_error": "It usually reads low, and it failed its check on films. For about 55 bulk oxide glasses at room temperature, it gave a median 0.8 of the measured value, and 0.65 to 1.1 for eight in ten. About a quarter of those were measured as diffusivities, which we multiplied by our own heat capacities. For 19 oxide and nitride films the median was 0.8 too, but that range was 0.5 to 1.6, and it predicted the changes between one laboratory's films no better than assuming none. In–Zn and In–Ga–Zn oxides read 0.45 to 0.75, and no oxide of Hf or Zr could be checked. Other temperatures are nearly unchecked, and the cold values can be much lower still, as Si₃N₄'s was at 100 K.", "at_300_k_w_per_m_k": 0.703, "along_x_y_and_z_at_300_k_w_per_m_k": [0.687, 0.696, 0.725], "by_temperature_w_per_m_k": {"100 K": 0.407, "150 K": 0.526, "200 K": 0.607, "250 K": 0.663, "300 K": 0.703, "400 K": 0.753, "500 K": 0.782, "600 K": 0.799}}, "dielectric_response": {"method": "Perturbation theory in r²SCAN+rVV10 by our DFT code, on a shifted 2×2×2 mesh, with the ions' part from the harmonic modes at Γ. One soft mode can dominate that part in a cell.", "known_error": "These weren't themselves checked against measurements. In 356 oxide cells both constants were a median 2% above those of a method in VASP, whose static constant erred by about 25% against measured oxides. That one was 1.6 to 1.8 times too high for five of nine films with much La or Zr, and only 0.4 to 0.6 of the four highest measured constants, those of Nb₂O₅, SrTa₂O₆, LaLuO₃ and a bismuth borate.", "electronic_dielectric_constant": 3.46, "static_dielectric_constant": 11.8, "mean_born_charges_e": {"Al": 2.64, "In": 3.18, "O": -1.94, "Zn": 2.05}}, "run_times": ["r²SCAN+rVV10 relaxation, perturbation theory with a field and Allen–Feldman sums in our DFT code (98 atoms): 518 s on 16 vCPUs (AMD EPYC)."]}